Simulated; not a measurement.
{"formula": "LiAlMo2O8", "space_group": "P-1", "property": "large polarons", "method": {"name": "r²SCAN, by Fröhlich's model and Feynman's solution of it, from the band masses, the Born charges and the vibrations at Γ", "program": "dft", "known_error": "In our tests on six simple semiconductors and halides, the electrons' coupling lay within 20% of the value that follows from measurements in five (listed by Devreese, arXiv:cond-mat/0004497) and was half of it in CuCl (whose measured phonon we took from memory), and holes, edges of d or f bands and compounds of Pb, Bi or Po weren't tested."}, "notes": ["Masses are in electron masses, at the polar phonons' energy from each band edge, and α is the Fröhlich coupling. The model leaves out short-range forces, which can trap a carrier whatever its α.", "Here k is in the reciprocal vectors of the cell that is given.", "The remaining notes are on the crystal's structure and ground state.", "In a wide-gap oxide of Ti, V, Nb, Ta, Mo or W, the gap in r²SCAN is typically 0 to 15% below the measured edge of absorption, by our tests."], "structure": {"cell": {"a": 6.626, "b": 7.024, "c": 7.184, "alpha": 90.93, "beta": 110.7, "gamma": 105.29}, "sites": [["Li", "2i", 0.2311, 0.0535, 0.2438], ["Al", "2i", 0.4089, 0.5995, 0.8243], ["Mo", "2i", 0.1776, 0.5322, 0.2855], ["Mo", "2i", 0.3328, 0.0771, 0.7893], ["O", "2i", 0.0912, 0.9854, 0.8361], ["O", "2i", 0.1202, 0.5536, 0.8433], ["O", "2i", 0.2514, 0.5396, 0.5477], ["O", "2i", 0.2498, 0.0762, 0.5356], ["O", "2i", 0.281, 0.774, 0.24], ["O", "2i", 0.3136, 0.3681, 0.2207], ["O", "2i", 0.4241, 0.3467, 0.8905], ["O", "2i", 0.4752, 0.8762, 0.8458]], "relaxed_in": "r²SCAN", "starting_structure": "a measured one from the Crystallography Open Database"}, "values": {"electron_frohlich_coupling": 6.79, "electron_polaron_binding_meV": null, "electron_polaron_mass_m_e": null, "hole_frohlich_coupling": null, "hole_polaron_binding_meV": null, "hole_polaron_mass_m_e": null, "mean_longitudinal_polar_phonon_meV": 75}, "ground_state": {"method": "r²SCAN", "program": "dft", "energy_above_hull_meV_per_atom": 0, "magnetic_order": "none"}, "notes_on_the_results": {"notes": ["ε∞ is 3.44 and ε₀ is 8.94, and 1/ε∞ − 1/ε₀, as a mean over directions, is 0.179. The longitudinal polar modes that screen most lie between 39 and 126 meV. One mean stands for them only roughly.", "Electrons, at a point near k = (0.38, 0.22, 0): the conductivity mass is 10, and α uses ⟨√m⟩² = 7.6. Summed over the polar modes, α is 6.79, and with a mean phonon of 76 meV the length √(ħ/2mω) is 2.6 Å. The polaron is bound by 593 meV, and its mass is 180. With the band's anisotropy, the coupling adds to the polaron's mass, to first order, as α = 8.25 would in a round band. By direction and band, the masses run from about 3.4 to 22 or more, so one mass stands for them only roughly. The polaron's binding and mass count as no value, since so strongly coupled a carrier may well trap itself and hop, which a large polaron's model doesn't describe. Many carriers would lie further from the edge than the band was followed, so the conductivity mass and the polaron's mass are rough.", "Holes, at a point near k = (0.33, −0.52, 0.41): the conductivity mass is 14, and α uses ⟨√m⟩² = 11. Summed over the polar modes, α is 8.16, and with a mean phonon of 75 meV the length √(ħ/2mω) is 2.2 Å. The polaron is bound by 747 meV, and its mass is 510. By direction and band, the masses run from about 5.9 to 21 or more, so one mass stands for them only roughly. The polaron's binding and mass are unsure, since so strongly coupled a carrier may well trap itself and hop, which a large polaron's model doesn't describe. Many carriers would lie further from the edge than the band was followed, so the conductivity mass and the polaron's mass are rough. None of these numbers for the holes counts as a value, since in some directions their band turns back short of the energy at which its mass is fitted, so that the fitted masses jump from one direction to the next, and since in r²SCAN another valley at a point near k = (0.03, 0.42, −0.44), or a flat stretch of the band, lies within 0.05 eV of their edge, and the model leaves that out.", "Each band within 0.12 eV of an edge is calculated out to 0.4 Å⁻¹ from it, and interpolated smoothly between the calculated directions. The conductivity mass is from the carriers' mean squared speed in those bands, by Boltzmann's weights. Their kT is set to two fifths of the phonons' energy, so that a parabolic band's current would be carried at that energy.", "For the coupling and the range of masses, a band is taken as a parabola in each direction, which understates α and the polaron's mass where it flattens further out. Where it doesn't reach the phonons' energy, the parabola is fitted where it comes nearest to that, and is rough. In the coupling, a split-off band counts by its Boltzmann factor at 300 K, or is left out if it's over 0.04 eV away and flat in some direction. A polaron's mass is the conductivity mass times the factor that Feynman's whole solution gives for the ellipsoid that best fits its band."]}, "run_times": {"this_property": ["r²SCAN DFPT Γ-point phonons, permittivity and Born charges with their ground state (24 atoms, 36 k-points, further k-points of its own for the field's response): 89 s on 16 vCPUs (Intel Xeon).", "r²SCAN single point with band energies, 5 runs (24 atoms, 36 k-points): from 6 s (bands at 37 k-points) to 18 s (bands at 393 k-points) on 16 vCPUs (AMD EPYC), summing to 55 s.", "r²SCAN single point with band energies, 2 runs (24 atoms, 36 k-points, bands at 1 k-point): 14 to 15 s each on 4 vCPUs (AMD EPYC).", "Together these used 40 vCPU-minutes."]}}